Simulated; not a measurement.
{"formula": "Ni6Pd2N", "space_group": "Fm-3m", "property": "orbital make-up of the electronic states", "method": {"name": "r²SCAN, with Löwdin's projections of the states", "program": "our DFT code", "known_error": "In our tests on 61 crystals, our DFT code and VASP agreed within 0.05 eV on a centre and 1 point on a share nine times in ten, but another choice of orbitals often changes a share by 10 to 60% of itself, and typically moves a centre by 0.1 eV, or by 0.3 for an early metal's d and 0.7 for a metal's p."}, "notes": ["Our DFT code projects the states on free atoms' orbitals, made orthogonal by Löwdin's method, and our own script averages over energy, so counts and shares are approximate.", "A shell's centre is the mean energy of the middle 80% of its filled states, over all its element's atoms, and its marks are the means around their 10% and 90% points. Its count includes its share of the bonds, so a formally empty shell has one too.", "What a shell has below the lowest energy that is counted, as in the 2s bands of N, O and F, is left out, so its count can be short.", "Energies are from the Fermi level, and states are counted down to −12 eV. A shell may have gaps between its marks, so its centre is a mean and needn't be a level. Weight in a distant band can pull a mark far out, and the centre too.", "Densities of states are of both spins, and are converged to about 5%, except beside narrow peaks and in dips. Those at the Fermi level are averaged over about 0.1 eV, so beside a steep edge they take in its tail.", "The rest of the states lies in shells that aren't named, such as most elements' outer s, or in no orbital, as between the atoms. Most metals' empty p shells aren't projected on, so their neighbours' counts and shares take in part of that weight.", "The remaining notes are on the crystal's structure and ground state.", "r²SCAN can give a metal moments that are too large, or that the real one lacks, and can choose the wrong order."], "values": {"filled_shells": {"Ni 3d": {"electrons_per_atom": 8.7, "centre_eV": -2.03, "lower_mark_eV": -4.2, "upper_mark_eV": -0.5}, "Pd 4d": {"electrons_per_atom": 9.4, "centre_eV": -3.17, "lower_mark_eV": -4.8, "upper_mark_eV": -0.9}, "N 2p": {"electrons_per_atom": 4.3, "centre_eV": -6.71, "lower_mark_eV": -7.8, "upper_mark_eV": -2.3}}, "states_at_the_fermi_level_per_eV_per_atom": 1.21, "mean_states_per_eV_per_atom_in_ranges_from_the_fermi_level": {"−1.5 to 0 eV": 1.85, "−0.3 to 0 eV": 1.29, "0 to 0.3 eV": 0.81, "0 to 1.5 eV": 0.53}, "shares_at_the_fermi_level_percent": {"Ni 3d": 77, "Pd 4d": 12, "N 2p": 5, "the rest": 6}, "states_at_the_fermi_level_per_eV_per_atom_of_its_element": {"Ni 3d": 1.4, "Pd 4d": 0.65, "N 2p": 0.52}}, "structure": {"cell": {"a": 7.365}, "sites": [["Ni", "24e", 0.2573, 0, 0], ["Pd", "8c", 0.25, 0.25, 0.25], ["N", "4a", 0, 0, 0]], "relaxed_in": "r²SCAN", "starting_structure": "a calculated one from the Alexandria database"}, "ground_state": {"method": "r²SCAN", "program": "our DFT code", "energy_above_hull_meV_per_atom": 61, "magnetic_order": "ferromagnetic"}, "notes_on_the_results": {"notes": ["Within 1.5 eV of the Fermi level the density of states, per eV and atom and averaged over about 0.1 eV, is highest (2.82) at −1.00 eV. It stays above half of that from −2.78 to −0.23 eV, which reaches beyond those 1.5 eV. Within 1.5 eV of the Fermi level it is lowest (0.22) at +1.00 eV."]}, "run_times": {"this_property": ["Our DFT code, r²SCAN single point with density of states, 2 runs (9 atoms, 16×16×16 k-mesh for the density of states, spin-polarised): 19 s (8×8×8 k-mesh) and 33 s (13×13×13 k-mesh) on 16 vCPUs (AMD EPYC)."]}}